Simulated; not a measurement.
{"material": "amorphous Zr₄₇Cu₃₁Al₁₃Ni₉", "nominal_atomic_percent": {"Al": 13.0, "Cu": 31.0, "Ni": 9.0, "Zr": 47.0}, "how_its_cells_were_made": "The learned potential PET-MAD-S 1.6 cooled 6 melts of about 100 atoms (starting temperature 2000 to 2300 K) at 22 to 25 K/ps, with its pressure corrected to DFT's, to 45% of their starting temperature, and then to 300 K in a few ps. VASP, in r²SCAN at one k-point, without spin, then relaxed each glass's atoms and volume at 0 K. So fast a quench leaves more disorder than a real glass has, and the composition may really crystallise or unmix.", "cell": "Number 2 of 6. One cell's values scatter about the glass's.", "atoms_in_the_cell": {"Al": 13, "Cu": 31, "Ni": 9, "Zr": 47}, "structure": {"method": "A learned potential's quench, relaxed in r²SCAN by VASP.", "cubic_cell_side_angstrom": 12.045, "positions_angstrom": {"Al": [[3.82, 10.4, 3.58], [1.04, 1.08, 4.01], [3.48, 2.81, 3.11], [11.52, 1.67, 7.5], [5.32, 8.65, 10.88], [10.42, 11.6, 11.41], [2.55, 9.89, 5.93], [6.46, 5.59, 1.71], [5.18, 4.89, 4.33], [7.85, 9.26, 2.28], [11.77, 5.52, 9.52], [2.83, 5.53, 8.49], [7.2, 6.59, 11.06]], "Cu": [[1.39, 2.45, 5.85], [6.35, 6.59, 5.77], [10.85, 0.11, 5.02], [0.57, 9.77, 7.37], [10.71, 11.36, 7.32], [7.85, 12.04, 11.18], [10.46, 8.38, 3.7], [4.78, 3.79, 1.23], [8.46, 11.23, 5.86], [7.69, 5.89, 3.81], [4.7, 6.3, 0.15], [1.09, 12.03, 6.42], [2.89, 4.16, 5.1], [6.42, 7.96, 0.9], [2.53, 1.47, 10.62], [6.67, 4.25, 11.71], [6.67, 3.49, 2.92], [1.06, 7.22, 8.08], [9.44, 10.74, 3.64], [8.51, 11.6, 1.44], [9.5, 1.74, 0.14], [5.07, 1.01, 2.59], [8.07, 2.54, 10.4], [4.33, 1.53, 0.21], [10.59, 9.74, 5.67], [10.54, 10.03, 9.41], [8.54, 9.94, 7.83], [0.88, 9.07, 9.67], [2.67, 8.27, 3.81], [9.14, 1.49, 6.48], [4.82, 6.54, 9.79]], "Ni": [[5.59, 2.31, 4.67], [7.46, 2.45, 8.0], [9.03, 6.35, 9.33], [8.6, 6.08, 6.77], [11.51, 2.83, 0.93], [1.42, 6.05, 4.24], [0.57, 0.63, 11.98], [1.68, 4.25, 10.29], [5.08, 5.84, 7.57]], "Zr": [[6.25, 10.7, 9.2], [2.12, 6.88, 11.14], [5.58, 1.5, 9.74], [10.46, 9.59, 1.46], [9.11, 0.59, 8.97], [6.38, 0.65, 6.67], [5.37, 9.62, 6.2], [0.72, 10.39, 3.63], [10.4, 7.77, 7.76], [11.62, 2.55, 10.37], [0.41, 7.87, 5.43], [7.59, 3.82, 5.72], [3.18, 5.8, 2.36], [5.54, 7.93, 3.48], [11.81, 5.27, 0.51], [0.9, 9.98, 0.22], [3.61, 0.69, 5.19], [6.9, 1.83, 0.8], [11.09, 0.67, 2.13], [8.25, 1.29, 3.77], [2.56, 0.2, 1.71], [6.48, 11.13, 3.8], [3.4, 10.98, 10.88], [2.02, 3.17, 0.57], [9.4, 4.67, 11.21], [0.62, 3.87, 3.26], [3.39, 8.67, 8.55], [4.64, 3.33, 7.06], [10.9, 7.78, 11.04], [2.07, 2.49, 8.34], [9.31, 3.77, 2.28], [9.78, 3.98, 8.01], [0.62, 11.76, 9.41], [3.45, 6.8, 5.84], [3.58, 11.75, 8.0], [0.5, 4.88, 6.62], [8.32, 9.3, 11.04], [4.16, 4.0, 10.59], [10.69, 2.75, 4.87], [3.55, 8.82, 1.19], [0.62, 7.53, 2.11], [6.86, 4.61, 8.9], [8.28, 8.42, 5.19], [9.13, 6.82, 1.55], [6.99, 7.71, 8.26], [10.34, 5.75, 4.61], [5.79, 10.87, 0.72]]}}, "density": {"method": "The volume that VASP's r²SCAN gave after the learned potential's quench.", "known_error": "Against 31 measured amorphous metals it was 3% high on average, and its root-mean-square error in a change was 9%.", "g_per_cm3": 6.78}, "resistivity": {"method": "Calculated by the Kubo–Greenwood formula, in r²SCAN without spin, by our plane-wave PAW DFT code, at 500 eV on a shifted 3×3×3 mesh. The formula's delta function is broadened to a half-width of 0.1 eV at 1/e of its height. The conductivity is averaged over the axes. The structure is VASP's relaxed one, with no thermal motion, so the temperature enters only by the Fermi function. Spin–orbit coupling, localisation beyond the cell, and a real sample's impurities, voids and surfaces are left out.", "known_error": "It narrowly missed our bar on 93 measured amorphous metals with under 40% of Mn, Fe and Co. It was about 10% low on average, and the root-mean-square error of the logarithm was 26% (32% among films), against 53% for one constant. By a split made afterwards, the 71 that are based on transition metals give 21% against 28%, with 83% of clearly different pairs in the right order, where our bar is 85%. All ten that measure over 300 µΩ cm came out at 0.4 to 0.7 of that. Only one of the 93 held nitrogen, and none was a boride or phosphide of an early transition metal.", "at_300_k_microohm_cm": 165.0, "at_other_broadenings_microohm_cm": {"0.05 eV": 173.0, "0.2 eV": 161.0, "0.4 eV": 157.0}, "notes_on_the_results": {"cautions": ["Among the checked alloys that were calculated at 100 to 200 µΩ cm, one constant did as well as this method (22%), so a small difference from another such alloy may not be real."]}}, "density_of_states": {"method": "Our sums over the same levels, in r²SCAN without spin, by our plane-wave PAW DFT code, each broadened by exp(−x²/s²) with s = 0.15 eV, and counting both spins.", "known_error": "It wasn't checked against measurements. A measured Sommerfeld coefficient is larger than the bare one, by the electrons' coupling to vibrations and spins.", "at_the_fermi_level_per_ev_and_atom": 0.8}, "run_times": ["r²SCAN ground state and Kubo–Greenwood sums in our DFT code (100 atoms): 253 s on 16 vCPUs (AMD EPYC)."]}